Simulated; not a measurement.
{"material": "amorphous SiO₂/largely crystalline HfO₂ with an oxide layer of 50% Ga and 50% Ti", "family": "dipole layers between amorphous silica and largely crystalline hafnia", "design": {"dopant": "Ga", "codopant": "Ti", "share": 50}, "added_cations_1e14_per_cm2": {"Ga": 3.63, "Ti": 3.63}, "method": "Learned potentials made this structure. NEP89 quenched the two films, and PET-MAD relaxed them, and then, with every mass set to 25 u, melted the middle of the stack at 5000 K, held it at 3200 K for 4.5 ps, cooled it to 1400 K in 9 ps and then to 100 K, and relaxed it. r²SCAN at 500 eV (PAW, Γ point, dipole correction) then relaxed it for up to 12 steps, towards 0.12 eV/Å. Atoms tagged 0 stayed where the potentials put them, and those tagged 2 moved as one body. The undoped stacks' and crystalline oxides' values were calculated beforehand in the DFT code, with the same PAW files. A threshold shift is the vacuum step of a blank, which is the same stack with a layer of HfO₂, less this stack's.", "check_against_measurements": "This method missed its check: for six elements, differences between mean shifts were 0.32 V off, where 0.25 was allowed and predicting no change gives 0.44. That supports a large change's direction, and not its size. The other quantities are unchecked. No measured shift was compared for Ga. Measured with Ti alone, in other stacks: about +0.25 V for 1 nm of its oxide (Maeng et al., Applied Physics Letters 96, 082905, 2010).", "limits": "There is no silicon channel, gate metal or fixed charge, and the layer was put at the interface by hand. The potentials have no explicit long-range electrostatics. PET-MAD's energies favour large dipoles more than r²SCAN's do, so it probably exaggerates differences between layers. The slab's free faces can set its gap. The melt's height is fixed by an assumed volume for each oxide, which the added thickness mostly repeats.", "note": "This is one small glass. Its step scatters from glass to glass by 0.6 to 1.2 V, depending on the layer, so only the mean of many is a prediction. A state's shares are as the DFT code divides it among the atoms, and another division would give other shares.", "zero_of_the_shifts": "The blank only adds HfO₂ to HfO₂, which should shift nothing, yet its vacuum step lies 0.26 ± 0.05 V from that of the stack with no layer, for an unknown cause. So the zero of these shifts is unsure by about that much, and those from the blank were mostly more negative than the measured ones.", "threshold_shift_of_all_cells_V": {"mean": 0.102, "standard_error": 0.063, "cells": 127, "mean_from_the_stack_with_no_layer": 0.364}, "r2SCAN": {"vacuum_step_hafnia_less_silica_eV": -1.245, "slab_gap_eV": 3.302, "highest_filled_state_shares": {"Si": 0.0, "O": 0.93, "Hf": 0.06, "Ga": 0.0, "Ti": 0.0}, "lowest_empty_state_shares": {"Si": 0.0, "O": 0.18, "Hf": 0.02, "Ga": 0.0, "Ti": 0.79}, "threshold_shift_V": -0.295, "largest_force_left_eV_per_angstrom": 0.112, "dopants": {"Ga": {"effective_coordination_number": 3.97, "oxygen_bond_angstrom": 1.868, "share_of_its_oxygens_on_Si": 0.29, "share_of_its_oxygens_on_Hf": 0.64}, "Ti": {"effective_coordination_number": 4.26, "oxygen_bond_angstrom": 1.869, "share_of_its_oxygens_on_Si": 0.29, "share_of_its_oxygens_on_Hf": 0.47}}, "Si_O_Si_bridges": 43, "oxygens_on_one_Si": 10, "O_O_bonds": 0}, "structure_from_the_learned_potentials": {"cell_angstrom": [10.5, 10.5, 29.0], "elements": "Si O Si O O O O Si Si Si O Si Si O O O O O Si O O O Si Si O O Si O O Si Si O Si O O O O O Si O O Si O O O O O Si Si O O O O Si Si O O O O O O Si Si O O O O Si O Si O O O Hf Hf O Hf Hf O Hf Hf O O O O O O O O O Hf Hf Hf O O O O O O O Hf Hf Hf Hf O O O O Hf O O O Hf O O Hf O O O O O Hf O O O O O Hf O O O O Hf O Hf Hf Hf Hf O O O O O Hf Ga O O O Ga Ti O Ti O O Ti O Ti O O O Ga O O O Ga O", "tags": "1111100100001101100111010101011000010011100001010010110000011100101110112221112112112111112221111212111212121111121222121121221211121111121112211111111111111111111111", "positions_angstrom": [[6.292, 7.029, 9.579], [9.812, 1.308, 11.794], [0.979, 3.853, 10.556], [3.462, 1.212, 12.648], [7.393, 0.444, 10.037], [4.228, 0.771, 6.05], [3.615, 0.023, 8.405], [10.147, 6.322, 10.169], [8.544, 1.323, 6.166], [1.654, 8.799, 6.67], [7.317, 7.693, 6.147], [6.32, 3.353, 6.202], [4.826, 5.8, 11.96], [8.756, 5.552, 10.581], [10.498, 6.438, 8.591], [6.099, 6.384, 11.087], [5.75, 1.834, 12.99], [3.289, 8.769, 6.501], [4.272, 9.977, 7.02], [6.741, 8.522, 9.905], [9.288, 7.142, 17.642], [0.451, 9.762, 16.596], [1.027, 1.058, 5.882], [5.916, 3.103, 9.261], [3.034, 5.487, 8.067], [5.014, 2.227, 10.339], [7.544, 6.204, 6.79], [10.144, 7.788, 10.872], [8.376, 9.32, 8.03], [4.857, 1.341, 11.711], [8.551, 3.934, 10.851], [3.107, 3.1, 7.176], [0.102, 6.146, 7.012], [7.594, 2.522, 5.618], [7.888, 10.376, 5.75], [9.951, 3.311, 10.335], [9.104, 5.886, 6.483], [1.35, 9.315, 8.212], [2.482, 6.6, 13.589], [9.884, 10.317, 9.731], [0.83, 5.444, 10.829], [2.081, 4.222, 7.712], [1.308, 1.248, 7.487], [0.946, 4.78, 6.704], [2.177, 1.953, 5.103], [1.794, 3.138, 11.716], [8.712, 1.345, 7.81], [6.684, 9.754, 10.925], [7.343, 9.203, 6.75], [6.665, 4.953, 6.21], [7.353, 3.368, 9.949], [1.139, 9.95, 5.623], [5.21, 10.312, 11.277], [4.073, 5.64, 9.255], [8.544, 0.18, 8.934], [5.803, 9.532, 7.142], [6.145, 2.661, 7.681], [0.892, 7.412, 6.362], [7.179, 6.339, 8.369], [8.328, 3.51, 12.439], [1.611, 3.601, 9.107], [0.27, 0.435, 10.886], [2.012, 0.276, 8.598], [4.918, 3.121, 5.365], [3.658, 5.509, 10.827], [10.025, 1.533, 5.521], [1.662, 0.792, 10.104], [0.344, 8.232, 12.261], [5.188, 4.506, 9.064], [3.613, 2.255, 5.876], [4.776, 7.074, 8.993], [7.416, 9.342, 12.3], [2.106, 9.669, 22.048], [9.112, 7.997, 23.178], [0.373, 5.561, 21.57], [9.047, 9.902, 18.392], [9.156, 2.664, 20.957], [6.84, 3.839, 13.953], [9.122, 4.571, 22.075], [2.169, 8.889, 16.15], [5.806, 7.827, 19.406], [7.363, 6.752, 23.306], [7.389, 6.376, 19.627], [7.403, 1.134, 20.785], [5.61, 1.605, 22.752], [4.158, 8.468, 16.369], [3.813, 1.07, 20.753], [3.837, 6.308, 19.52], [9.509, 4.747, 17.042], [5.587, 1.852, 19.085], [3.853, 0.27, 22.585], [7.354, 0.269, 22.597], [5.61, 8.006, 23.172], [4.037, 8.938, 19.75], [3.856, 3.646, 20.54], [8.596, 2.895, 14.921], [2.73, 10.321, 14.796], [3.865, 9.192, 23.888], [0.734, 1.911, 13.854], [9.113, 1.601, 22.768], [0.398, 0.239, 18.309], [8.969, 2.819, 17.006], [3.955, 0.383, 18.834], [3.873, 5.564, 21.568], [1.992, 7.106, 17.674], [2.112, 1.605, 22.75], [7.13, 4.127, 17.558], [2.101, 7.098, 21.371], [7.687, 5.95, 16.939], [2.236, 1.818, 18.854], [9.07, 1.992, 18.927], [5.636, 2.81, 15.236], [2.065, 2.619, 20.922], [5.623, 4.578, 22.065], [0.377, 2.009, 16.933], [0.352, 0.267, 22.595], [5.603, 7.097, 21.366], [3.862, 6.75, 23.309], [5.766, 9.91, 18.035], [0.358, 9.187, 23.897], [7.237, 5.401, 15.081], [7.453, 0.474, 18.86], [7.352, 9.19, 23.897], [5.466, 10.492, 15.131], [2.122, 4.575, 22.067], [0.363, 6.746, 23.315], [7.367, 3.646, 20.582], [7.378, 5.562, 21.568], [0.378, 3.681, 20.503], [3.993, 1.448, 16.974], [5.452, 4.544, 12.732], [5.612, 9.67, 22.036], [5.659, 2.811, 17.262], [0.445, 8.991, 19.67], [2.317, 2.744, 16.977], [9.121, 8.01, 19.464], [5.62, 2.72, 21.028], [2.109, 8.001, 23.177], [1.629, 4.541, 17.691], [0.35, 6.349, 19.649], [0.384, 1.13, 20.749], [9.116, 7.094, 21.37], [9.106, 9.665, 22.051], [2.196, 8.036, 19.524], [2.036, 3.371, 13.497], [2.343, 9.795, 18.181], [7.3, 8.484, 15.252], [4.054, 6.684, 13.101], [3.167, 5.556, 17.979], [4.53, 1.36, 14.562], [7.323, 9.005, 19.868], [5.79, 9.025, 16.33], [8.846, 0.351, 14.185], [4.087, 4.13, 17.328], [9.401, 1.907, 13.518], [2.937, 2.646, 14.946], [8.258, 9.161, 13.898], [1.696, 7.432, 12.426], [0.888, 9.86, 12.07], [6.241, 7.315, 17.462], [1.87, 0.476, 13.39], [7.33, 1.527, 17.083], [9.81, 8.228, 13.483], [1.956, 5.108, 13.825], [0.265, 5.855, 17.855], [2.076, 7.39, 14.919]]}, "structure_after_r2SCAN": {"cell_angstrom": [10.5, 10.5, 29.0], "elements": "Si O Si O O O O Si Si Si O Si Si O O O O O Si O O O Si Si O O Si O O Si Si O Si O O O O O Si O O Si O O O O O Si Si O O O O Si Si O O O O O O Si Si O O O O Si O Si O O O Hf Hf O Hf Hf O Hf Hf O O O O O O O O O Hf Hf Hf O O O O O O O Hf Hf Hf Hf O O O O Hf O O O Hf O O Hf O O O O O Hf O O O O O Hf O O O O Hf O Hf Hf Hf Hf O O O O O Hf Ga O O O Ga Ti O Ti O O Ti O Ti O O O Ga O O O Ga O", "tags": "1111100100001101100111010101011000010011100001010010110000011100101110112221112112112111112221111212111212121111121222121121221211121111121112211111111111111111111111", "positions_angstrom": [[6.302, 7.05, 9.562], [9.906, 1.402, 11.753], [0.99, 3.892, 10.527], [3.558, 1.356, 12.532], [7.392, 0.471, 10.018], [4.228, 0.771, 6.05], [3.615, 0.023, 8.405], [10.179, 6.364, 10.168], [8.544, 1.323, 6.166], [1.654, 8.799, 6.67], [7.317, 7.693, 6.147], [6.32, 3.353, 6.202], [4.907, 5.81, 11.943], [8.78, 5.618, 10.566], [10.498, 6.438, 8.591], [6.155, 6.396, 11.058], [5.904, 1.831, 12.872], [3.289, 8.769, 6.501], [4.272, 9.977, 7.02], [6.766, 8.535, 9.895], [9.712, 7.335, 17.465], [0.864, 10.009, 16.447], [1.027, 1.058, 5.882], [5.943, 3.139, 9.235], [3.034, 5.487, 8.067], [5.056, 2.232, 10.269], [7.544, 6.204, 6.79], [10.223, 7.835, 10.848], [8.376, 9.32, 8.03], [4.946, 1.362, 11.64], [8.594, 3.994, 10.781], [3.107, 3.1, 7.176], [0.102, 6.146, 7.012], [7.594, 2.522, 5.618], [7.888, 10.376, 5.75], [9.972, 3.375, 10.222], [9.104, 5.886, 6.483], [1.35, 9.315, 8.212], [2.601, 6.665, 13.53], [9.882, 10.33, 9.754], [0.858, 5.479, 10.823], [2.081, 4.222, 7.712], [1.308, 1.248, 7.487], [0.946, 4.78, 6.704], [2.177, 1.953, 5.103], [1.779, 3.179, 11.696], [8.712, 1.345, 7.81], [6.721, 9.768, 10.912], [7.343, 9.203, 6.75], [6.665, 4.953, 6.21], [7.374, 3.426, 9.919], [1.139, 9.95, 5.623], [5.242, 10.303, 11.268], [4.085, 5.65, 9.247], [8.544, 0.18, 8.934], [5.803, 9.532, 7.142], [6.145, 2.661, 7.681], [0.892, 7.412, 6.362], [7.179, 6.339, 8.369], [8.456, 3.583, 12.364], [1.658, 3.6, 9.11], [0.312, 0.467, 10.868], [2.012, 0.276, 8.598], [4.918, 3.121, 5.365], [3.722, 5.488, 10.834], [10.025, 1.533, 5.521], [1.685, 0.831, 10.081], [0.475, 8.282, 12.205], [5.21, 4.534, 9.024], [3.613, 2.255, 5.876], [4.776, 7.095, 9.001], [7.538, 9.407, 12.252], [2.578, 9.817, 21.869], [9.584, 8.145, 23.0], [0.845, 5.709, 21.391], [9.497, 10.07, 18.254], [9.627, 2.817, 20.792], [7.098, 4.02, 13.872], [9.594, 4.719, 21.897], [2.514, 9.013, 16.045], [6.237, 7.97, 19.252], [7.835, 6.9, 23.128], [7.859, 6.536, 19.451], [7.856, 1.29, 20.612], [6.082, 1.753, 22.574], [4.498, 8.545, 16.225], [4.278, 1.226, 20.583], [4.296, 6.47, 19.348], [9.92, 4.944, 16.846], [6.028, 2.0, 18.916], [4.325, 0.418, 22.407], [7.826, 0.417, 22.418], [6.082, 8.154, 22.993], [4.489, 9.113, 19.59], [4.333, 3.806, 20.368], [8.915, 3.073, 14.826], [3.113, 10.408, 14.648], [4.337, 9.34, 23.71], [0.946, 1.905, 13.835], [9.585, 1.749, 22.59], [0.816, 0.445, 18.183], [9.382, 3.014, 16.87], [4.39, 0.544, 18.662], [4.345, 5.712, 21.39], [2.43, 7.295, 17.537], [2.584, 1.753, 22.572], [7.55, 4.303, 17.376], [2.573, 7.246, 21.193], [8.091, 6.145, 16.76], [2.707, 2.006, 18.706], [9.516, 2.139, 18.77], [5.981, 2.884, 15.097], [2.546, 2.78, 20.758], [6.095, 4.726, 21.887], [0.8, 2.234, 16.821], [0.824, 0.415, 22.417], [6.075, 7.245, 21.187], [4.334, 6.898, 23.13], [6.179, 10.057, 17.852], [0.83, 9.335, 23.718], [7.562, 5.586, 14.922], [7.887, 0.624, 18.687], [7.824, 9.338, 23.718], [5.825, 10.562, 14.986], [2.594, 4.723, 21.888], [0.835, 6.894, 23.136], [7.838, 3.802, 20.404], [7.85, 5.71, 21.389], [0.849, 3.83, 20.33], [4.411, 1.597, 16.787], [5.57, 4.585, 12.736], [6.084, 9.818, 21.858], [6.093, 2.965, 17.104], [0.884, 9.151, 19.525], [2.737, 2.937, 16.844], [9.562, 8.177, 19.299], [6.095, 2.87, 20.861], [2.581, 8.149, 22.998], [2.063, 4.755, 17.482], [0.796, 6.496, 19.465], [0.85, 1.279, 20.567], [9.588, 7.242, 21.192], [9.578, 9.813, 21.872], [2.64, 8.219, 19.376], [2.219, 3.423, 13.425], [2.757, 9.978, 18.045], [7.628, 8.476, 15.197], [4.173, 6.742, 13.061], [3.612, 5.741, 17.803], [4.814, 1.427, 14.481], [7.752, 9.167, 19.684], [6.118, 9.126, 16.191], [9.027, 0.428, 14.184], [4.516, 4.29, 17.174], [9.614, 1.96, 13.5], [3.234, 2.774, 14.823], [8.446, 9.247, 13.819], [1.824, 7.473, 12.341], [0.978, 9.91, 12.041], [6.588, 7.41, 17.332], [2.086, 0.517, 13.318], [7.76, 1.695, 16.934], [9.962, 8.276, 13.445], [2.085, 5.169, 13.772], [0.684, 6.04, 17.662], [2.228, 7.518, 14.83]]}, "run_times": ["melt and quench of 2 cells with the learned potential PET-MAD, 64 runs (166 atoms): 3,446 to 5,649 s each on 4 vCPUs (AMD EPYC).", "r²SCAN relaxation, 128 runs (166 atoms): 92 to 744 s each on 16 vCPUs (AMD EPYC, Intel Xeon).", "HSE06 single point, 4 runs (166 atoms): 446 to 1,304 s each on 16 vCPUs (AMD EPYC, Intel Xeon)."]}